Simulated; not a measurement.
{"material": "amorphous SiO₂/largely crystalline HfO₂ with an oxide layer of 75% Ta and 25% Pr", "family": "dipole layers between amorphous silica and largely crystalline hafnia", "design": {"dopant": "Pr", "codopant": "Ta", "share": 75}, "added_cations_1e14_per_cm2": {"Pr": 1.81, "Ta": 5.44}, "method": "Learned potentials made this structure. NEP89 quenched the two films, and PET-MAD relaxed them, and then, with every mass set to 25 u, melted the middle of the stack at 5000 K, held it at 3200 K for 4.5 ps, cooled it to 1400 K in 9 ps and then to 100 K, and relaxed it. r²SCAN in our DFT code at 500 eV (PAW, Γ point, dipole correction) then relaxed it for up to 12 steps, towards 0.12 eV/Å. Atoms tagged 0 stayed where the potentials put them, and those tagged 2 moved as one body. The undoped stacks' and crystalline oxides' values were calculated beforehand in our DFT code, with the same PAW files. A threshold shift is the vacuum step of a blank, which is the same stack with a layer of HfO₂, less this stack's. The learned potential is poor for open 4f shells, so it melted La in place of Pr, and only the DFT relaxation tells the two apart. There Pr is trivalent, with its 4f electrons held in the core, so their levels are left out of the gap.", "check_against_measurements": "This method missed its check: for six elements, differences between mean shifts were 0.32 V off, where 0.25 was allowed and predicting no change gives 0.44. That supports a large change's direction, and not its size. The other quantities are unchecked. No measured shift was compared for Pr.", "limits": "There is no silicon channel, gate metal or fixed charge, and the layer was put at the interface by hand. The potentials have no explicit long-range electrostatics. PET-MAD's energies favour large dipoles more than r²SCAN's do, so it probably exaggerates differences between layers. The slab's free faces can set its gap. The melt's height is fixed by an assumed volume for each oxide, which the added thickness mostly repeats.", "note": "This is one small glass. Its step scatters from glass to glass by 0.6 to 1.2 V, depending on the layer, so only the mean of many is a prediction. A state's shares are as our DFT code divides it among the atoms, and another division would give other shares.", "caution": "Some of these results are doubtful; see the notes after them.", "zero_of_the_shifts": "The blank only adds HfO₂ to HfO₂, which should shift nothing, yet its vacuum step lies 0.26 ± 0.05 V from that of the stack with no layer, for an unknown cause. So the zero of these shifts is unsure by about that much, and those from the blank were mostly more negative than the measured ones. This layer's mean shift is negative from the blank and positive from the stack with no layer, so the calculation doesn't show which way it moves a threshold.", "threshold_shift_of_all_cells_V": {"mean": -0.26, "standard_error": 0.074, "cells": 127, "mean_from_the_stack_with_no_layer": 0.009}, "r2SCAN": {"vacuum_step_hafnia_less_silica_eV": -1.346, "slab_gap_eV": 3.955, "highest_filled_state_shares": {"O": 0.95, "Si": 0.0, "Hf": 0.05, "Ta": 0.0, "Pr": 0.0}, "lowest_empty_state_shares": {"O": 0.35, "Si": 0.0, "Hf": 0.1, "Ta": 0.52, "Pr": 0.02}, "threshold_shift_V": -0.657, "largest_force_left_eV_per_angstrom": 0.089, "dopants": {"Pr": {"effective_coordination_number": 5.63, "oxygen_bond_angstrom": 2.417, "share_of_its_oxygens_on_Si": 0.42, "share_of_its_oxygens_on_Hf": 0.75}, "Ta": {"effective_coordination_number": 5.07, "oxygen_bond_angstrom": 1.936, "share_of_its_oxygens_on_Si": 0.33, "share_of_its_oxygens_on_Hf": 0.6}}, "Si_O_Si_bridges": 42, "oxygens_on_one_Si": 14, "O_O_bonds": 0}, "structure_from_the_learned_potentials": {"cell_angstrom": [10.5, 10.5, 31.0], "elements": "O O Si O Si Si Si O O O O Si O O O O O O O Si O Si O Si O Si Si O O Si O Si O O O O O Si O O Si O Si Si O O Si O O O O Si Si O O O Si O Si O O O O O O O O Si O Si Si O Hf O O Hf O Hf O O Hf O Hf O O O O O Hf Hf O O Hf O O O O Hf O O Hf O O O O O O O Hf Hf O O O O Hf O Hf O Hf Hf O O Hf Hf Hf O O Hf O O Hf O Hf O O O O Hf O Hf O O O O O O Ta Ta O Ta Pr O O Ta O O Pr O O O Ta O O Ta O O O O O O", "tags": "01110001101101101001010101101101101111000100010111111011000110001001110122111111122221211221121121211211112212212122222112221121222221112211212111111111111111111111111111", "positions_angstrom": [[1.367, 3.552, 9.53], [0.709, 5.02, 11.528], [6.806, 4.978, 10.016], [3.148, 3.743, 11.649], [2.68, 0.043, 7.735], [1.785, 3.06, 8.033], [7.221, 2.867, 6.418], [4.925, 10.347, 12.802], [9.349, 0.416, 10.844], [1.906, 1.447, 7.966], [7.268, 9.856, 12.161], [4.436, 8.794, 12.711], [5.672, 4.278, 9.122], [1.425, 9.883, 18.182], [5.572, 7.671, 12.952], [3.459, 10.0, 9.081], [3.008, 1.712, 13.29], [0.466, 3.497, 7.108], [2.461, 7.602, 9.06], [7.376, 1.547, 15.356], [6.526, 1.433, 6.017], [3.704, 8.737, 15.63], [8.234, 2.994, 7.771], [7.769, 0.06, 10.789], [9.153, 5.465, 7.041], [6.45, 6.498, 12.343], [8.758, 9.224, 15.663], [6.089, 9.77, 7.251], [1.292, 0.044, 12.02], [6.255, 0.755, 12.477], [8.081, 5.749, 9.359], [0.056, 9.891, 11.221], [6.76, 1.333, 10.986], [5.876, 3.805, 6.631], [4.953, 3.112, 16.818], [3.468, 8.522, 14.02], [5.927, 6.032, 10.896], [1.58, 3.697, 11.137], [10.291, 7.312, 8.354], [7.688, 7.738, 7.829], [4.943, 3.433, 7.942], [8.451, 8.323, 14.348], [8.811, 6.591, 8.162], [9.366, 3.856, 6.888], [3.839, 0.305, 6.587], [3.766, 8.495, 11.25], [5.399, 0.698, 6.983], [0.877, 2.525, 12.033], [0.809, 1.05, 14.448], [7.955, 7.023, 12.09], [5.122, 8.595, 16.341], [0.055, 4.998, 13.017], [1.454, 1.335, 13.007], [5.242, 8.067, 9.041], [7.434, 3.909, 11.069], [4.02, 3.942, 14.271], [3.756, 8.474, 9.612], [8.5, 3.417, 5.499], [6.584, 8.789, 8.418], [5.419, 2.494, 12.653], [10.065, 6.526, 13.46], [1.533, 9.385, 7.438], [3.312, 3.668, 7.732], [7.314, 9.8, 9.467], [8.438, 0.298, 15.45], [0.505, 9.265, 9.831], [5.182, 1.82, 8.174], [9.062, 7.736, 12.989], [10.372, 9.115, 15.952], [3.894, 3.018, 12.935], [1.046, 8.33, 8.617], [9.982, 8.733, 12.171], [8.295, 9.747, 23.967], [4.797, 0.683, 25.494], [5.206, 6.174, 15.396], [2.127, 7.996, 18.536], [1.035, 1.876, 21.221], [4.693, 5.354, 19.751], [9.849, 5.272, 20.408], [2.488, 4.713, 16.522], [10.028, 3.314, 21.2], [10.042, 5.615, 23.685], [1.29, 4.496, 23.971], [3.045, 0.359, 23.682], [3.043, 5.606, 23.676], [0.766, 7.601, 20.116], [10.045, 0.364, 23.674], [3.143, 6.666, 19.746], [2.874, 2.978, 21.383], [6.544, 7.082, 25.067], [1.292, 0.681, 25.495], [6.055, 1.322, 20.448], [6.676, 8.282, 21.398], [1.29, 3.123, 25.445], [3.202, 10.306, 15.872], [7.501, 3.22, 15.002], [4.789, 3.125, 25.449], [1.058, 0.275, 16.31], [3.042, 3.081, 23.489], [5.819, 1.002, 15.442], [6.66, 2.95, 21.379], [8.292, 5.935, 25.501], [5.993, 6.46, 20.885], [1.219, 9.627, 21.845], [8.442, 7.229, 21.064], [3.223, 9.327, 19.733], [10.043, 8.338, 23.488], [6.543, 8.336, 23.484], [1.124, 3.285, 17.413], [10.044, 7.085, 25.073], [4.794, 5.933, 25.49], [7.385, 1.497, 13.512], [10.045, 3.088, 23.487], [8.17, 4.323, 21.859], [3.045, 7.08, 25.064], [3.044, 8.332, 23.48], [10.045, 1.831, 25.069], [6.545, 0.364, 23.677], [6.545, 1.829, 25.072], [1.495, 0.148, 20.201], [8.532, 2.132, 20.62], [8.295, 0.682, 25.495], [1.294, 9.746, 23.966], [3.044, 1.83, 25.073], [9.971, 8.621, 21.324], [4.747, 3.886, 21.748], [8.293, 8.377, 25.44], [1.315, 5.524, 19.906], [4.793, 8.374, 25.438], [8.296, 3.123, 25.442], [4.793, 4.492, 23.97], [6.545, 5.611, 23.679], [8.294, 4.498, 23.972], [4.999, 5.691, 17.81], [1.058, 6.237, 18.029], [9.994, 10.126, 19.943], [1.296, 8.375, 25.439], [4.795, 9.746, 23.966], [5.011, 9.568, 21.827], [6.427, 7.087, 16.847], [1.296, 5.934, 25.496], [6.462, 4.209, 19.84], [6.539, 3.084, 23.492], [8.21, 9.601, 21.869], [8.498, 4.326, 18.525], [7.748, 5.648, 16.199], [8.359, 3.987, 16.729], [4.285, 4.705, 16.007], [7.847, 8.623, 16.84], [7.929, 5.608, 20.001], [0.789, 6.374, 15.683], [10.177, 4.188, 16.314], [2.538, 1.91, 16.914], [4.384, 1.282, 16.65], [3.361, 1.24, 20.477], [2.596, 7.856, 16.472], [8.078, 0.563, 18.961], [3.06, 4.126, 19.725], [7.689, 2.079, 17.018], [4.965, 0.536, 18.175], [7.411, 3.504, 12.906], [6.544, 5.137, 13.268], [7.372, 6.7, 18.646], [4.792, 10.363, 20.114], [9.203, 4.06, 13.082], [0.013, 1.614, 17.301], [0.643, 3.564, 19.275], [6.35, 9.284, 19.637], [1.385, 4.412, 21.803], [1.148, 4.752, 14.136]]}, "structure_after_r2SCAN": {"cell_angstrom": [10.5, 10.5, 31.0], "elements": "O O Si O Si Si Si O O O O Si O O O O O O O Si O Si O Si O Si Si O O Si O Si O O O O O Si O O Si O Si Si O O Si O O O O Si Si O O O Si O Si O O O O O O O O Si O Si Si O Hf O O Hf O Hf O O Hf O Hf O O O O O Hf Hf O O Hf O O O O Hf O O Hf O O O O O O O Hf Hf O O O O Hf O Hf O Hf Hf O O Hf Hf Hf O O Hf O O Hf O Hf O O O O Hf O Hf O O O O O O Ta Ta O Ta Pr O O Ta O O Pr O O O Ta O O Ta O O O O O O", "tags": "01110001101101101001010101101101101111000100010111111011000110001001110122111111122221211221121121211211112212212122222112221121222221112211212111111111111111111111111111", "positions_angstrom": [[1.367, 3.552, 9.53], [0.576, 5.097, 11.508], [6.772, 5.027, 10.016], [3.025, 3.87, 11.684], [2.68, 0.043, 7.735], [1.785, 3.06, 8.033], [7.221, 2.867, 6.418], [4.841, 10.45, 12.739], [9.296, 0.482, 10.774], [1.906, 1.447, 7.966], [7.219, 9.984, 12.164], [4.326, 8.905, 12.702], [5.672, 4.278, 9.122], [1.026, 10.287, 18.166], [5.444, 7.762, 12.951], [3.459, 10.0, 9.081], [2.869, 1.808, 13.294], [0.466, 3.497, 7.108], [2.461, 7.602, 9.06], [7.134, 1.711, 15.414], [6.526, 1.433, 6.017], [3.418, 9.029, 15.605], [8.234, 2.994, 7.771], [7.709, 0.138, 10.764], [9.153, 5.465, 7.041], [6.332, 6.604, 12.316], [8.546, 9.381, 15.635], [6.089, 9.77, 7.251], [1.226, 0.132, 11.97], [6.164, 0.863, 12.431], [8.081, 5.749, 9.359], [0.002, 9.961, 11.167], [6.676, 1.402, 10.929], [5.876, 3.805, 6.631], [4.679, 3.384, 16.868], [3.313, 8.743, 13.991], [5.863, 6.09, 10.861], [1.478, 3.788, 11.13], [10.291, 7.312, 8.354], [7.688, 7.738, 7.829], [4.943, 3.433, 7.942], [8.347, 8.489, 14.29], [8.811, 6.591, 8.162], [9.366, 3.856, 6.888], [3.839, 0.305, 6.587], [3.702, 8.539, 11.24], [5.399, 0.698, 6.983], [0.754, 2.616, 11.996], [0.57, 1.176, 14.34], [7.816, 7.175, 12.039], [4.822, 8.893, 16.349], [-0.075, 5.105, 13.009], [1.326, 1.427, 12.952], [5.242, 8.067, 9.041], [7.367, 3.977, 11.098], [3.862, 4.019, 14.301], [3.756, 8.474, 9.612], [8.5, 3.417, 5.499], [6.584, 8.789, 8.418], [5.284, 2.612, 12.604], [9.893, 6.633, 13.422], [1.533, 9.385, 7.438], [3.312, 3.668, 7.732], [7.314, 9.8, 9.467], [8.184, 0.456, 15.502], [0.505, 9.265, 9.831], [5.182, 1.82, 8.174], [8.933, 7.872, 12.937], [10.149, 9.327, 15.967], [3.766, 3.115, 12.948], [1.046, 8.33, 8.617], [9.901, 8.824, 12.128], [7.83, 10.147, 23.947], [4.332, 1.083, 25.474], [4.784, 6.466, 15.332], [1.69, 8.372, 18.493], [0.583, 2.267, 21.18], [4.256, 5.715, 19.714], [9.423, 5.655, 20.395], [2.198, 5.035, 16.487], [9.586, 3.697, 21.168], [9.577, 6.015, 23.665], [0.825, 4.896, 23.951], [2.58, 0.759, 23.662], [2.578, 6.006, 23.656], [0.329, 7.977, 20.064], [9.58, 0.764, 23.654], [2.726, 7.043, 19.67], [2.424, 3.37, 21.362], [6.08, 7.482, 25.047], [0.828, 1.081, 25.475], [5.601, 1.682, 20.48], [6.231, 8.64, 21.395], [0.825, 3.523, 25.425], [2.895, 10.592, 15.819], [7.37, 3.341, 15.016], [4.324, 3.525, 25.429], [0.75, 0.604, 16.26], [2.577, 3.481, 23.469], [5.552, 1.249, 15.448], [6.203, 3.335, 21.375], [7.827, 6.335, 25.481], [5.559, 6.831, 20.835], [0.754, 10.01, 21.824], [7.993, 7.604, 21.023], [2.767, 9.686, 19.736], [9.578, 8.738, 23.468], [6.078, 8.736, 23.464], [0.814, 3.643, 17.37], [9.579, 7.485, 25.053], [4.329, 6.333, 25.47], [7.211, 1.619, 13.525], [9.58, 3.488, 23.467], [7.71, 4.722, 21.838], [2.58, 7.48, 25.044], [2.579, 8.732, 23.46], [9.58, 2.231, 25.049], [6.08, 0.764, 23.657], [6.08, 2.229, 25.052], [1.045, 0.528, 20.185], [8.071, 2.506, 20.674], [7.83, 1.081, 25.475], [0.829, 10.146, 23.946], [2.579, 2.23, 25.053], [9.524, 8.988, 21.288], [4.286, 4.298, 21.729], [7.828, 8.777, 25.42], [0.871, 5.9, 19.844], [4.328, 8.774, 25.418], [7.831, 3.523, 25.422], [4.328, 4.892, 23.95], [6.08, 6.011, 23.659], [7.829, 4.898, 23.952], [4.623, 5.966, 17.769], [0.669, 6.595, 17.971], [9.551, 10.485, 19.911], [0.831, 8.775, 25.419], [4.33, 10.146, 23.946], [4.556, 9.935, 21.815], [6.062, 7.328, 16.79], [0.831, 6.334, 25.476], [6.015, 4.556, 19.821], [6.074, 3.484, 23.471], [7.758, 9.979, 21.834], [8.088, 4.592, 18.574], [7.222, 5.724, 16.22], [8.05, 4.194, 16.781], [3.993, 4.952, 15.988], [7.584, 8.706, 16.716], [7.495, 5.946, 19.983], [0.577, 6.652, 15.617], [9.842, 4.641, 16.361], [2.222, 2.222, 16.857], [4.073, 1.585, 16.604], [2.915, 1.607, 20.489], [2.287, 8.176, 16.444], [7.549, 0.896, 19.101], [2.622, 4.486, 19.688], [7.379, 2.254, 17.081], [4.564, 0.851, 18.173], [7.291, 3.614, 12.937], [6.426, 5.263, 13.27], [6.97, 7.011, 18.603], [4.326, 10.726, 20.109], [9.088, 4.155, 13.102], [-0.315, 2.038, 17.094], [0.216, 3.932, 19.208], [5.911, 9.642, 19.641], [0.938, 4.795, 21.772], [1.005, 4.906, 14.144]]}, "notes_on_the_results": {"known_limit": "Where our DFT code holds a lanthanide's 4f shell in the core, it uses pslibrary's PAW files with an added f projector. That projector was set by agreement with VASP, so a repeat in VASP isn't wholly independent. "}, "run_times": ["melt and quench of 2 cells with the learned potential PET-MAD, 64 runs (170 atoms): 3,091 to 5,997 s each on 4 vCPUs (AMD EPYC, Intel Xeon).", "r²SCAN relaxation in our DFT code, 128 runs (170 atoms): 136 to 836 s each on 16 vCPUs (AMD EPYC, Intel Xeon).", "HSE06 single point in our DFT code, 4 runs (170 atoms): 491 to 578 s each on 16 vCPUs (AMD EPYC)."]}